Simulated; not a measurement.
{"film": "amorphous In–Ga–Zn oxide (In:Ga:Zn = 2:1:1)", "defect": "an oxygen vacancy", "method": "Plane-wave PAW DFT in VASP 6.6.1, with the potentials In_d, Ga_d_GW, Zn, O and H, at 450 eV, in a periodic amorphous cell of about 72 metal atoms, made self-consistent at the one k-point (¼, ¼, ¼). Each run begins with a rough one in PBEsol, which in a charged cell gives a BRMIX warning, as it starts from neutral atoms. Every run is a single point at a structure that r²SCAN relaxed in our DFT code, in a cell that a learned potential had quenched. A defect's structure is a minimum from a search about one site. It needn't be the lowest there, nor its charge the stable one. The cell has one defect for about 100 O, and a uniform background cancels any charge. Its O are matched to the perfect film's by the least movement, which also names any vacant site, and a distance from the defect is from the nearest of that site and its H. r²SCAN and LAK are meta-GGAs, and HSE06 is a screened hybrid. A hyperfine coupling, as ESR or ENDOR sees it, is between the cell's one unpaired electron and a nucleus, with the atoms at rest, scalar relativity and no spin–orbit coupling. It has an isotropic (Fermi contact) part and a dipolar one, and its principal values include both. The core's polarisation is included for O, and left out for the metals. The nuclear g-factors are 5.586 for ¹H, −0.758 for ¹⁷O, 1.231 for ¹¹⁵In, 1.344 for ⁶⁹Ga and 0.350 for ⁶⁷Zn, from PySCF's table. An atom's spin is that within its own sphere, so the atoms' spins add up to less than one, and H's small sphere holds only about 37% of a neutral H atom's. The spread is the share of the atoms over which the spin lies, by the participation ratio of their spins' sizes. The pattern's standard deviation is that in field of all the ESR lines together, resolved splittings included, from the couplings of all the cell's In, Ga and H, taken as those isotopes, over all directions, at a g of 2 and in a much greater field. It isn't one line's width, and where one nucleus gives most of it, ESR may see separate lines. In, Ga and Zn count as bonded to O within 2.65, 2.35 and 2.5 Å, and to H within 2.45, 2.2 and 2.25, and H to O within 1.3.", "film's_making": "The film is modelled by 8 cubic, periodic and stoichiometric cells of 171 atoms, with no surface and no hydrogen of their own. A learned potential cooled each from a melt, at 10 K/ps from 1,900 to 700 K, at no pressure. r²SCAN relaxed the cells to zero pressure, though a cube keeps a shear stress of about 1 GPa, and aged them: it put a vacancy (neutral, and +2) or a proton at each O, or a hydride beside each metal atom, relaxed, undid that and relaxed again, and kept any form that was over 0.04 eV lower with no O–O or metal–metal bond. A wider search can still find lower ones. A sputtered or ALD film isn't made so, and its structure may differ.", "known_errors": "Such a form is almost never the stable one, and many sites have none. Of about 2,100, 99% lay over the mean of the two neighbouring charges in HSE06, and a neutral H atom by 1.7 to 3.2 eV. In eight small radicals in r²SCAN, each element's largest principal values were on average within 3% of those of PySCF with all electrons. In another, whose spin lies in a p orbital of O, r²SCAN's isotropic part there was 50% too large, and HSE06's 4%. At a Zn with spin in its d shell, the core's term that is left out can exceed the isotropic coupling. In six defects' cells in r²SCAN, four k-points moved the largest isotropic coupling by at most 3%, though in three the gap closed, so a larger cell, which wasn't tried, might not hold the electron so. LAK's and HSE06's values are at r²SCAN's structure, and would differ at their own. No second code has repeated a film.", "lab_check": "Against the largest principal values at ten nuclei, of interstitial Zn in ZnSe, H in CaF₂, muonium in MgO and the radicals ZnH, GaO and InO, HSE06's median miss was 5%, with eight within 30%, which passes our bars of 15% and three quarters. r²SCAN's was 5%, and LAK's 6%. But the only Ga and In among them, in GaO and InO, were 46 and 68% too small in HSE06, 30 and 44% in r²SCAN, and 10 and 12% in LAK. We found no measured coupling of a vacancy, or in a film.", "series": "Hyperfine couplings: oxygen vacancies in amorphous In–Ga–Zn oxide (In:Ga:Zn = 2:1:1)", "cell": {"name": "cell 8, site 147", "atoms_with_no_defect": "In36 Ga18 Zn18 O99", "side_Å": 12.94, "film's_density_g/cm³": 6.1}, "charge": "+1", "metals_about_the_vacant_site_in_the_perfect_film": "InGa2Zn", "atoms_within_4_Å_of_the_defect_or_described_below,_by_their_numbers_in_this_cell,_xyz_in_Å": "the vacant site: 0.00 0.00 0.00; Ga 45: 1.07 0.53 1.35; Ga 47: -0.06 -1.83 -0.29; In 14: 0.50 1.58 -1.38; Zn 65: -1.94 -0.06 1.12; O 90: -0.65 0.82 2.18; O 121: 2.46 -0.17 0.28; O 74: 1.25 2.29 0.51; O 101: -1.67 -1.67 -1.33; O 122: -1.48 -1.95 1.21; O 155: -0.79 0.69 -2.73; O 168: 0.84 -2.02 -2.03; O 91: 1.38 -2.75 0.47; O 106: -3.21 0.49 -0.19; O 110: 1.78 -0.35 2.80; O 118: -1.54 2.98 -0.32; O 105: 2.36 1.05 -2.34; In 1: -2.78 0.12 -2.44; In 28: 3.23 -1.70 1.53; In 7: -0.10 3.87 0.99; In 11: 3.14 3.45 0.70", "electrons": "one more than O²⁻, OH⁻, H⁻ and H₂ need", "spin's_spread": {"r²SCAN": 0.092, "LAK": 0.087, "HSE06": 0.082}, "atom_with_the_most_spin_in_its_sphere": {"r²SCAN": "Ga 47", "LAK": "Ga 47", "HSE06": "Ga 47"}, "nuclei,_which_are_any_H_and_the_atoms_with_the_most_spin_or_contact_density": [{"nucleus": "⁶⁹Ga of atom 47", "neighbours": "O at 1.87, 1.92, 1.96 and 2.07 Å; nearest metal Zn at 2.94 Å", "from_the_defect_Å": 1.86, "in_the_perfect_film": "O at 1.88, 1.89, 1.92, 1.98 and 2.10 Å; nearest metal Zn at 2.85 Å", "moved_from_there_Å": 0.07, "spin_in_s,_p_and_d": {"r²SCAN": "0.032 0.046 0.011", "LAK": "0.031 0.046 0.011", "HSE06": "0.033 0.048 0.012"}, "isotropic_coupling_MHz": {"r²SCAN": 617, "LAK": 598, "HSE06": 613}, "principal_values_MHz": {"r²SCAN": [582, 585, 684], "LAK": [559, 562, 674], "HSE06": [577, 580, 681]}}, {"nucleus": "¹⁷O of atom 121", "neighbours_(and_how_many_O_each_metal_has)": "Ga at 1.88 Å (4 O), In at 2.11 Å (6 O), In at 2.12 Å (6 O)", "from_the_defect_Å": 2.48, "in_the_perfect_film": "Ga at 1.90 Å (5 O), In at 2.05 Å (6 O), In at 2.07 Å (6 O)", "moved_from_there_Å": 0.4, "spin_in_s,_p_and_d": {"r²SCAN": "0.007 0.061 0.000", "LAK": "0.007 0.063 0.000", "HSE06": "0.008 0.058 0.000"}, "isotropic_coupling_MHz": {"r²SCAN": -64.1, "LAK": -66.5, "HSE06": -65.2}, "principal_values_MHz": {"r²SCAN": [-51.7, -52.1, -88.3], "LAK": [-54.4, -54.7, -90.3], "HSE06": [-53.0, -53.3, -89.3]}}, {"nucleus": "⁶⁹Ga of atom 45", "neighbours": "O at 1.84, 1.88, 1.93 and 1.95 Å; nearest metal In at 2.97 Å", "from_the_defect_Å": 1.8, "in_the_perfect_film": "O at 1.82, 1.86, 1.90, 1.93 and 2.31 Å; nearest metal In at 2.97 Å", "moved_from_there_Å": 0.11, "spin_in_s,_p_and_d": {"r²SCAN": "0.017 0.023 0.013", "LAK": "0.015 0.023 0.014", "HSE06": "0.018 0.025 0.014"}, "isotropic_coupling_MHz": {"r²SCAN": 322, "LAK": 286, "HSE06": 323}, "principal_values_MHz": {"r²SCAN": [299, 303, 363], "LAK": [261, 263, 333], "HSE06": [301, 304, 366]}}, {"nucleus": "¹¹⁵In of atom 14", "neighbours": "O at 2.06, 2.08, 2.15 and 2.15 Å; nearest metal Ga at 2.97 Å", "from_the_defect_Å": 2.15, "in_the_perfect_film": "O at 2.08, 2.09, 2.14, 2.19, 2.22 and 2.58 Å; nearest metal Ga at 2.97 Å", "moved_from_there_Å": 0.11, "spin_in_s,_p_and_d": {"r²SCAN": "0.023 0.019 0.009", "LAK": "0.022 0.019 0.009", "HSE06": "0.026 0.020 0.009"}, "isotropic_coupling_MHz": {"r²SCAN": 711, "LAK": 610, "HSE06": 738}, "principal_values_MHz": {"r²SCAN": [685, 688, 760], "LAK": [583, 584, 664], "HSE06": [710, 711, 792]}}, {"nucleus": "¹⁷O of atom 90", "neighbours_(and_how_many_O_each_metal_has)": "Ga at 1.89 Å (4 O), Zn at 1.90 Å (3 O), Ga at 1.93 Å (4 O)", "from_the_defect_Å": 2.42, "in_the_perfect_film": "Ga at 1.87 Å (4 O), Zn at 1.92 Å (4 O), Zn at 2.12 Å (4 O), Ga at 2.31 Å (5 O)", "moved_from_there_Å": 0.35, "spin_in_s,_p_and_d": {"r²SCAN": "0.006 0.041 0.000", "LAK": "0.006 0.043 0.000", "HSE06": "0.007 0.039 0.000"}, "isotropic_coupling_MHz": {"r²SCAN": -59.2, "LAK": -60.2, "HSE06": -61.4}, "principal_values_MHz": {"r²SCAN": [-50.9, -50.9, -75.7], "LAK": [-52.0, -52.2, -76.4], "HSE06": [-53.0, -53.2, -77.9]}}, {"nucleus": "¹¹⁵In of atom 11", "neighbours": "O at 2.12, 2.16, 2.20, 2.22, 2.23 and 2.30 Å; nearest metal Zn at 2.89 Å", "from_the_defect_Å": 4.72, "in_the_perfect_film": "O at 2.10, 2.17, 2.19, 2.19, 2.23 and 2.32 Å; nearest metal Zn at 2.89 Å", "moved_from_there_Å": 0.02, "spin_in_s,_p_and_d": {"r²SCAN": "0.003 0.001 0.001", "LAK": "0.002 0.001 0.000", "HSE06": "0.003 0.002 0.001"}, "isotropic_coupling_MHz": {"r²SCAN": 84.6, "LAK": 65.8, "HSE06": 80.0}, "principal_values_MHz": {"r²SCAN": [82.4, 82.6, 88.8], "LAK": [63.6, 63.8, 70.0], "HSE06": [77.7, 77.9, 84.4]}}], "ESR_pattern's_standard_deviation_mT": {"whole": {"r²SCAN": 79.9, "LAK": 69.3, "HSE06": 82.2}, "without_the_nucleus_that_adds_most": {"r²SCAN": 32.5, "LAK": 29.4, "HSE06": 31.8}}, "run_times": ["r²SCAN single point with spin, and hyperfine couplings, in VASP (170 atoms): 2,235 s on 16 vCPUs (Intel Xeon).", "LAK single point with spin, and hyperfine couplings, in VASP (170 atoms): 1,348 s on 16 vCPUs (Intel Xeon).", "HSE06 single point with spin, and hyperfine couplings, in VASP (170 atoms): 4,283 s on 32 vCPUs (AMD EPYC)."]}